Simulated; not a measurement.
{"series": "interstitial O in a stack of amorphous Al₂O₃ on amorphous InGaZn₄O₇, by its depth at interface 2, amorphous InGaZn₄O₇ over amorphous Al₂O₃", "what_changes": "its depth, and with it the local bonds and strain, and the potential of any built-in field, which in a glass is an accident of this small cell", "about": "These values are gathered from the members' own records, and the series may have further members that aren't given here. A pair of members is compared in the methods that have both. The methods disagree on it if two put it in opposite orders, each by more than any stated margin, and it's otherwise too close to tell if one is within that margin. Signs are counted likewise. A percentage is null where the mean size is within the margin. Agreement between methods doesn't show that they're right.", "quantities": [{"quantity": "the formation energy of charge −2, in eV, with atoms exchanged with their elements and the Fermi level at the valence edge of amorphous InGaZn₄O₇", "methods_and_checks": ["Plane-wave PAW DFT, with waves that fade out about a cutoff of 510 eV and end at 561, the one k-point (¼, ¼, ¼) and 0.01 eV of Gaussian smearing. The meta-GGA r²SCAN and the screened hybrid HSE06 each relaxed all the atoms, at a fixed lattice. Each cell is a periodic stack of 200 to 350 atoms or so, and a charge's images are corrected for in a model of layered dielectrics. Each charge has the lowest form that a search found near that site with the charge kept at the defect. Where a level lies outside the stack's gap, one of its charges is only metastable, and may lie several eV over a form that gives its carrier to the bands. A layer's band edges are calculated apart, in the same functional on a k-mesh, and lined up by the potential at its inner atoms. They are the bulk material's, and lack a thin layer's confinement, though a monolayer's are those of the lone sheet. A crystal's have r²SCAN's shift from spin–orbit coupling, which nothing else has, and a glass's lie in the tails of its bands. Against 10 measured levels of dangling bonds at Si and SiC under SiO₂, HSE06 was 0.58 eV off on average (28% of the gap). That failed our check, as it did no better between like cases than predicting no change. On Si its +1/0 levels were on average 0.31 eV too low (28%), and its 0/−1 levels 0.13 eV too high (12%). On SiC those of a C adatom over a second-layer C, which may not be the measured centre, were 2.01 eV too high (62%). Against 46 measured levels of main-group defects in bulk crystals, placed in the middle of such stacks' channels, HSE06 gave a value for 43, and was 0.13 eV off on average (7% of the gap). That missed our marks, but beat predicting no change between like cases. Against 24 measured levels of transition metals placed likewise, HSE06 was 0.18 eV off on average (13% of the gap). That passed our check. Against 9 measured levels in insulators, which are less surely assigned, HSE06 gave a value for 7, and was 0.54 eV off on average (8% of the insulator's calculated gap), mostly too low. That missed our marks, but beat predicting no change between like cases. Against 36 measured valence offsets at insulators, HSE06 was 0.73 eV off on average (36% of their size), mostly too low. That missed our marks, but beat predicting no change between like cases. HSE06's isotropic hyperfine couplings were a median of 22% from 9 measured ones. That missed our marks, but beat predicting no change between like cases."], "members": [{"member": "3.8 Å into the amorphous Al₂O₃ from interface 1, amorphous InGaZn₄O₇ under amorphous Al₂O₃ (started beside O210)", "note": "In HSE06's charge 0 the added atom has pushed one of the stack's own over 2 Å away. The place given is the added atom's, and the trap may lie several Å from it. A cell of twice the area moves HSE06's energy of charge −2 by +0.25 eV, so the values aren't converged to better than that.", "HSE06": 4.78, "HISS": 5.69, "r²SCAN": 2.67}, {"member": "1.9 Å into the amorphous Al₂O₃ from interface 2, amorphous InGaZn₄O₇ over amorphous Al₂O₃ (started beside O109)", "note": "In HSE06's charge −2 the added atom has displaced one of the stack's own, which leaves O109 as the interstitial. In HSE06's charge +1, 0 and −1 the added atom has pushed one of the stack's own over 2 Å away. The place given is the added atom's, and the trap may lie several Å from it.", "HSE06": 4.21, "HISS": 5.12}, {"member": "0.6 Å into the amorphous Al₂O₃ from interface 2, amorphous InGaZn₄O₇ over amorphous Al₂O₃ (started beside O135)", "note": "In HSE06's charge −2 the added atom has displaced one of the stack's own, which leaves O113 as the interstitial. In HSE06's charge −1 and −2 the atoms that have moved or rebonded reach nearly or right across the cell, so that form may need its own periodic images. ", "HSE06": 3.91, "HISS": 4.98}, {"member": "0.6 Å into the amorphous Al₂O₃ from interface 2, amorphous InGaZn₄O₇ over amorphous Al₂O₃ (started beside O226)", "note": "In HSE06's charge −2 the added atom has displaced one of the stack's own, which leaves O113 as the interstitial. In HSE06's charge −1 and −2 the atoms that have moved or rebonded reach nearly or right across the cell, so that form may need its own periodic images. ", "HSE06": 3.91, "HISS": 4.98}, {"member": "0.6 Å into the amorphous Al₂O₃ from interface 2, amorphous InGaZn₄O₇ over amorphous Al₂O₃ (started beside O113)", "note": "In HSE06's charge −1 and −2 the atoms that have moved or rebonded reach nearly or right across the cell, so that form may need its own periodic images. ", "HSE06": 3.98, "HISS": 5.05}, {"member": "0.6 Å into the amorphous Al₂O₃ from interface 2, amorphous InGaZn₄O₇ over amorphous Al₂O₃ (started beside O129)", "note": "In HSE06's charge 0, −1 and −2 the added atom has displaced one of the stack's own, which leaves O129 as the interstitial. In HSE06's charge −1 and −2 the atoms that have moved or rebonded reach nearly or right across the cell, so that form may need its own periodic images. ", "HSE06": 3.95, "HISS": 5.02, "r²SCAN": 1.87}, {"member": "2.2 Å into the amorphous InGaZn₄O₇ from interface 2, amorphous InGaZn₄O₇ over amorphous Al₂O₃ (started beside O139)", "note": "In HSE06 these atoms have left their sites in the clean stack, by up to 1.8 Å: in charge −2, O120. The energies and levels of such a charge include that rearrangement. In HSE06's charge −2 the stack has rebonded well beyond the defect, and an atom over 5 Å away has moved by over 1 Å. Its energy and levels include that rearrangement. In HSE06's charge 0 the added atom has displaced one of the stack's own, which leaves O131 as the interstitial. A cell of twice the area moves HSE06's energy of charge −2 by +0.26 eV, so the values aren't converged to better than that. In a cell of twice the area, charge −2 relaxed to other bonds, which is part of its change there.", "HISS": 5.44}, {"member": "6.5 Å into the amorphous InGaZn₄O₇ from interface 2, amorphous InGaZn₄O₇ over amorphous Al₂O₃ (started beside O71)", "note": "In charge 0 the atoms ended in different forms in HSE06 and r²SCAN, so part of their difference is one of structure. In HSE06's charge +2, +1, 0, −1 and −2 the added atom has pushed one of the stack's own over 2 Å away. The place given is the added atom's, and the trap may lie several Å from it.", "HSE06": 3.99, "HISS": 4.87, "r²SCAN": 1.92}]}, {"quantity": "the level −1/−2, in eV over the valence edge of amorphous InGaZn₄O₇", "methods_and_checks": ["Plane-wave PAW DFT, with waves that fade out about a cutoff of 510 eV and end at 561, the one k-point (¼, ¼, ¼) and 0.01 eV of Gaussian smearing. The meta-GGA r²SCAN and the screened hybrid HSE06 each relaxed all the atoms, at a fixed lattice. Each cell is a periodic stack of 200 to 350 atoms or so, and a charge's images are corrected for in a model of layered dielectrics. Each charge has the lowest form that a search found near that site with the charge kept at the defect. Where a level lies outside the stack's gap, one of its charges is only metastable, and may lie several eV over a form that gives its carrier to the bands. A layer's band edges are calculated apart, in the same functional on a k-mesh, and lined up by the potential at its inner atoms. They are the bulk material's, and lack a thin layer's confinement, though a monolayer's are those of the lone sheet. A crystal's have r²SCAN's shift from spin–orbit coupling, which nothing else has, and a glass's lie in the tails of its bands. Against 10 measured levels of dangling bonds at Si and SiC under SiO₂, HSE06 was 0.58 eV off on average (28% of the gap). That failed our check, as it did no better between like cases than predicting no change. On Si its +1/0 levels were on average 0.31 eV too low (28%), and its 0/−1 levels 0.13 eV too high (12%). On SiC those of a C adatom over a second-layer C, which may not be the measured centre, were 2.01 eV too high (62%). Against 46 measured levels of main-group defects in bulk crystals, placed in the middle of such stacks' channels, HSE06 gave a value for 43, and was 0.13 eV off on average (7% of the gap). That missed our marks, but beat predicting no change between like cases. Against 24 measured levels of transition metals placed likewise, HSE06 was 0.18 eV off on average (13% of the gap). That passed our check. Against 9 measured levels in insulators, which are less surely assigned, HSE06 gave a value for 7, and was 0.54 eV off on average (8% of the insulator's calculated gap), mostly too low. That missed our marks, but beat predicting no change between like cases. Against 36 measured valence offsets at insulators, HSE06 was 0.73 eV off on average (36% of their size), mostly too low. That missed our marks, but beat predicting no change between like cases. HSE06's isotropic hyperfine couplings were a median of 22% from 9 measured ones. That missed our marks, but beat predicting no change between like cases."], "members": [{"member": "in charge −1, 3.8 Å into the amorphous Al₂O₃ from interface 1, amorphous InGaZn₄O₇ under amorphous Al₂O₃; in charge −2, 3.8 Å into the amorphous Al₂O₃ from interface 1, amorphous InGaZn₄O₇ under amorphous Al₂O₃ (started beside O210)", "note": "In HSE06 these two charges are never the lowest together. In HSE06's charge 0 the added atom has pushed one of the stack's own over 2 Å away. The place given is the added atom's, and the trap may lie several Å from it. A cell of twice the area moves HSE06's energy of charge −2 by +0.25 eV, so the values aren't converged to better than that.", "HSE06": 1.21, "HISS": 1.49, "TASK": 0.47}, {"member": "in charge −1, 0.4 Å into the amorphous Al₂O₃ from interface 2, amorphous InGaZn₄O₇ over amorphous Al₂O₃; in charge −2, 1.9 Å into the amorphous Al₂O₃ from interface 2, amorphous InGaZn₄O₇ over amorphous Al₂O₃ (started beside O109)", "note": "In HSE06 these two charges are never the lowest together. In HSE06's charge −2 the added atom has displaced one of the stack's own, which leaves O109 as the interstitial. In HSE06's charge +1, 0 and −1 the added atom has pushed one of the stack's own over 2 Å away. The place given is the added atom's, and the trap may lie several Å from it.", "HSE06": 1.14, "TASK": 0.25, "r²SCAN": 0.37}, {"member": "in charge −1, 0.6 Å into the amorphous Al₂O₃ from interface 2, amorphous InGaZn₄O₇ over amorphous Al₂O₃; in charge −2, 0.6 Å into the amorphous Al₂O₃ from interface 2, amorphous InGaZn₄O₇ over amorphous Al₂O₃ (started beside O113)", "note": "In HSE06 these two charges are never the lowest together. In HSE06's charge −1 and −2 the atoms that have moved or rebonded reach nearly or right across the cell, so that form may need its own periodic images. ", "HSE06": 1.45, "HISS": 1.95, "TASK": 0.45, "r²SCAN": 0.63}, {"member": "in charge −1, 0.6 Å into the amorphous Al₂O₃ from interface 2, amorphous InGaZn₄O₇ over amorphous Al₂O₃; in charge −2, 0.6 Å into the amorphous Al₂O₃ from interface 2, amorphous InGaZn₄O₇ over amorphous Al₂O₃ (started beside O129)", "note": "In HSE06 these two charges are never the lowest together. In HSE06's charge 0, −1 and −2 the added atom has displaced one of the stack's own, which leaves O129 as the interstitial. In HSE06's charge −1 and −2 the atoms that have moved or rebonded reach nearly or right across the cell, so that form may need its own periodic images. ", "HSE06": 1.41, "HISS": 1.92, "TASK": 0.41, "r²SCAN": 0.61}, {"member": "in charge −1, 0.4 Å into the amorphous InGaZn₄O₇ from interface 2, amorphous InGaZn₄O₇ over amorphous Al₂O₃; in charge −2, 0.6 Å into the amorphous Al₂O₃ from interface 2, amorphous InGaZn₄O₇ over amorphous Al₂O₃ (started beside O135)", "note": "In HSE06 these two charges are never the lowest together. In HSE06's charge −2 the added atom has displaced one of the stack's own, which leaves O113 as the interstitial. In HSE06's charge −1 and −2 the atoms that have moved or rebonded reach nearly or right across the cell, so that form may need its own periodic images. ", "HSE06": 1.41, "HISS": 1.9, "TASK": 0.42, "r²SCAN": 0.6}, {"member": "in charge −1, 0.4 Å into the amorphous InGaZn₄O₇ from interface 2, amorphous InGaZn₄O₇ over amorphous Al₂O₃; in charge −2, 0.6 Å into the amorphous Al₂O₃ from interface 2, amorphous InGaZn₄O₇ over amorphous Al₂O₃ (started beside O226)", "note": "In HSE06 these two charges are never the lowest together. In HSE06's charge −2 the added atom has displaced one of the stack's own, which leaves O113 as the interstitial. In HSE06's charge −1 and −2 the atoms that have moved or rebonded reach nearly or right across the cell, so that form may need its own periodic images. ", "HSE06": 1.41, "HISS": 1.91, "TASK": 0.42, "r²SCAN": 0.6}, {"member": "in charge −1, 2.2 Å into the amorphous InGaZn₄O₇ from interface 2, amorphous InGaZn₄O₇ over amorphous Al₂O₃; in charge −2, 2.2 Å into the amorphous InGaZn₄O₇ from interface 2, amorphous InGaZn₄O₇ over amorphous Al₂O₃ (started beside O139)", "note": "In HSE06 these two charges are never the lowest together. In HSE06 these atoms have left their sites in the clean stack, by up to 1.8 Å: in charge −2, O120. The energies and levels of such a charge include that rearrangement. In HSE06's charge −2 the stack has rebonded well beyond the defect, and an atom over 5 Å away has moved by over 1 Å. Its energy and levels include that rearrangement. In HSE06's charge 0 the added atom has displaced one of the stack's own, which leaves O131 as the interstitial. A cell of twice the area moves HSE06's energy of charge −2 by +0.26 eV, so the values aren't converged to better than that. In a cell of twice the area, charge −2 relaxed to other bonds, which is part of its change there.", "HISS": 1.91, "TASK": 0.51}, {"member": "in charge −1, 6.7 Å into the amorphous InGaZn₄O₇ from interface 2, amorphous InGaZn₄O₇ over amorphous Al₂O₃; in charge −2, 6.5 Å into the amorphous InGaZn₄O₇ from interface 2, amorphous InGaZn₄O₇ over amorphous Al₂O₃ (started beside O71)", "note": "In HSE06 these two charges are never the lowest together. In charge 0 the atoms ended in different forms in HSE06 and r²SCAN, so part of their difference is one of structure. In HSE06's charge +2, +1, 0, −1 and −2 the added atom has pushed one of the stack's own over 2 Å away. The place given is the added atom's, and the trap may lie several Å from it.", "HSE06": 1.19, "HISS": 1.74, "TASK": 0.56, "r²SCAN": 0.51}]}, {"quantity": "the formation energy of charge −1, in eV, with atoms exchanged with their elements and the Fermi level at the valence edge of amorphous InGaZn₄O₇", "methods_and_checks": ["Plane-wave PAW DFT, with waves that fade out about a cutoff of 510 eV and end at 561, the one k-point (¼, ¼, ¼) and 0.01 eV of Gaussian smearing. The meta-GGA r²SCAN and the screened hybrid HSE06 each relaxed all the atoms, at a fixed lattice. Each cell is a periodic stack of 200 to 350 atoms or so, and a charge's images are corrected for in a model of layered dielectrics. Each charge has the lowest form that a search found near that site with the charge kept at the defect. Where a level lies outside the stack's gap, one of its charges is only metastable, and may lie several eV over a form that gives its carrier to the bands. A layer's band edges are calculated apart, in the same functional on a k-mesh, and lined up by the potential at its inner atoms. They are the bulk material's, and lack a thin layer's confinement, though a monolayer's are those of the lone sheet. A crystal's have r²SCAN's shift from spin–orbit coupling, which nothing else has, and a glass's lie in the tails of its bands. Against 10 measured levels of dangling bonds at Si and SiC under SiO₂, HSE06 was 0.58 eV off on average (28% of the gap). That failed our check, as it did no better between like cases than predicting no change. On Si its +1/0 levels were on average 0.31 eV too low (28%), and its 0/−1 levels 0.13 eV too high (12%). On SiC those of a C adatom over a second-layer C, which may not be the measured centre, were 2.01 eV too high (62%). Against 46 measured levels of main-group defects in bulk crystals, placed in the middle of such stacks' channels, HSE06 gave a value for 43, and was 0.13 eV off on average (7% of the gap). That missed our marks, but beat predicting no change between like cases. Against 24 measured levels of transition metals placed likewise, HSE06 was 0.18 eV off on average (13% of the gap). That passed our check. Against 9 measured levels in insulators, which are less surely assigned, HSE06 gave a value for 7, and was 0.54 eV off on average (8% of the insulator's calculated gap), mostly too low. That missed our marks, but beat predicting no change between like cases. Against 36 measured valence offsets at insulators, HSE06 was 0.73 eV off on average (36% of their size), mostly too low. That missed our marks, but beat predicting no change between like cases. HSE06's isotropic hyperfine couplings were a median of 22% from 9 measured ones. That missed our marks, but beat predicting no change between like cases."], "members": [{"member": "3.8 Å into the amorphous Al₂O₃ from interface 1, amorphous InGaZn₄O₇ under amorphous Al₂O₃ (started beside O210)", "note": "In HSE06's charge 0 the added atom has pushed one of the stack's own over 2 Å away. The place given is the added atom's, and the trap may lie several Å from it. A cell of twice the area moves HSE06's energy of charge −2 by +0.25 eV, so the values aren't converged to better than that.", "HSE06": 3.57, "HISS": 4.2}, {"member": "0.6 Å into the amorphous Al₂O₃ from interface 2, amorphous InGaZn₄O₇ over amorphous Al₂O₃ (started beside O113)", "note": "In HSE06's charge −1 and −2 the atoms that have moved or rebonded reach nearly or right across the cell, so that form may need its own periodic images. ", "HSE06": 2.53, "HISS": 3.1, "r²SCAN": 1.26}, {"member": "0.6 Å into the amorphous Al₂O₃ from interface 2, amorphous InGaZn₄O₇ over amorphous Al₂O₃ (started beside O129)", "note": "In HSE06's charge 0, −1 and −2 the added atom has displaced one of the stack's own, which leaves O129 as the interstitial. In HSE06's charge −1 and −2 the atoms that have moved or rebonded reach nearly or right across the cell, so that form may need its own periodic images. ", "HISS": 3.1, "r²SCAN": 1.26}, {"member": "0.4 Å into the amorphous Al₂O₃ from interface 2, amorphous InGaZn₄O₇ over amorphous Al₂O₃ (started beside O109)", "note": "In HSE06's charge −2 the added atom has displaced one of the stack's own, which leaves O109 as the interstitial. In HSE06's charge +1, 0 and −1 the added atom has pushed one of the stack's own over 2 Å away. The place given is the added atom's, and the trap may lie several Å from it."}, {"member": "0.4 Å into the amorphous InGaZn₄O₇ from interface 2, amorphous InGaZn₄O₇ over amorphous Al₂O₃ (started beside O226)", "note": "In HSE06's charge −2 the added atom has displaced one of the stack's own, which leaves O113 as the interstitial. In HSE06's charge −1 and −2 the atoms that have moved or rebonded reach nearly or right across the cell, so that form may need its own periodic images. ", "HSE06": 2.5, "r²SCAN": 1.23}, {"member": "0.4 Å into the amorphous InGaZn₄O₇ from interface 2, amorphous InGaZn₄O₇ over amorphous Al₂O₃ (started beside O135)", "note": "In HSE06's charge −2 the added atom has displaced one of the stack's own, which leaves O113 as the interstitial. In HSE06's charge −1 and −2 the atoms that have moved or rebonded reach nearly or right across the cell, so that form may need its own periodic images. ", "HSE06": 2.5, "r²SCAN": 1.23}, {"member": "2.2 Å into the amorphous InGaZn₄O₇ from interface 2, amorphous InGaZn₄O₇ over amorphous Al₂O₃ (started beside O139)", "note": "In HSE06 these atoms have left their sites in the clean stack, by up to 1.8 Å: in charge −2, O120. The energies and levels of such a charge include that rearrangement. In HSE06's charge −2 the stack has rebonded well beyond the defect, and an atom over 5 Å away has moved by over 1 Å. Its energy and levels include that rearrangement. In HSE06's charge 0 the added atom has displaced one of the stack's own, which leaves O131 as the interstitial. A cell of twice the area moves HSE06's energy of charge −2 by +0.26 eV, so the values aren't converged to better than that. In a cell of twice the area, charge −2 relaxed to other bonds, which is part of its change there.", "HSE06": 3.09}, {"member": "6.7 Å into the amorphous InGaZn₄O₇ from interface 2, amorphous InGaZn₄O₇ over amorphous Al₂O₃ (started beside O71)", "note": "In charge 0 the atoms ended in different forms in HSE06 and r²SCAN, so part of their difference is one of structure. In HSE06's charge +2, +1, 0, −1 and −2 the added atom has pushed one of the stack's own over 2 Å away. The place given is the added atom's, and the trap may lie several Å from it.", "HSE06": 2.8, "HISS": 3.13, "r²SCAN": 1.41}]}, {"quantity": "the level 0/−2, in eV over the valence edge of amorphous InGaZn₄O₇", "methods_and_checks": ["Plane-wave PAW DFT, with waves that fade out about a cutoff of 510 eV and end at 561, the one k-point (¼, ¼, ¼) and 0.01 eV of Gaussian smearing. The meta-GGA r²SCAN and the screened hybrid HSE06 each relaxed all the atoms, at a fixed lattice. Each cell is a periodic stack of 200 to 350 atoms or so, and a charge's images are corrected for in a model of layered dielectrics. Each charge has the lowest form that a search found near that site with the charge kept at the defect. Where a level lies outside the stack's gap, one of its charges is only metastable, and may lie several eV over a form that gives its carrier to the bands. A layer's band edges are calculated apart, in the same functional on a k-mesh, and lined up by the potential at its inner atoms. They are the bulk material's, and lack a thin layer's confinement, though a monolayer's are those of the lone sheet. A crystal's have r²SCAN's shift from spin–orbit coupling, which nothing else has, and a glass's lie in the tails of its bands. Against 10 measured levels of dangling bonds at Si and SiC under SiO₂, HSE06 was 0.58 eV off on average (28% of the gap). That failed our check, as it did no better between like cases than predicting no change. On Si its +1/0 levels were on average 0.31 eV too low (28%), and its 0/−1 levels 0.13 eV too high (12%). On SiC those of a C adatom over a second-layer C, which may not be the measured centre, were 2.01 eV too high (62%). Against 46 measured levels of main-group defects in bulk crystals, placed in the middle of such stacks' channels, HSE06 gave a value for 43, and was 0.13 eV off on average (7% of the gap). That missed our marks, but beat predicting no change between like cases. Against 24 measured levels of transition metals placed likewise, HSE06 was 0.18 eV off on average (13% of the gap). That passed our check. Against 9 measured levels in insulators, which are less surely assigned, HSE06 gave a value for 7, and was 0.54 eV off on average (8% of the insulator's calculated gap), mostly too low. That missed our marks, but beat predicting no change between like cases. Against 36 measured valence offsets at insulators, HSE06 was 0.73 eV off on average (36% of their size), mostly too low. That missed our marks, but beat predicting no change between like cases. HSE06's isotropic hyperfine couplings were a median of 22% from 9 measured ones. That missed our marks, but beat predicting no change between like cases."], "members": [{"member": "in charge 0, 5.4 Å into the amorphous Al₂O₃ from interface 2, amorphous InGaZn₄O₇ over amorphous Al₂O₃; in charge −2, 3.8 Å into the amorphous Al₂O₃ from interface 1, amorphous InGaZn₄O₇ under amorphous Al₂O₃ (started beside O210)", "note": "In HSE06's charge 0 the added atom has pushed one of the stack's own over 2 Å away. The place given is the added atom's, and the trap may lie several Å from it. A cell of twice the area moves HSE06's energy of charge −2 by +0.25 eV, so the values aren't converged to better than that.", "HSE06": 1.96, "HISS": 2.48, "TASK": 0.74, "r²SCAN": 0.95}, {"member": "in charge 0, 1.4 Å into the amorphous Al₂O₃ from interface 2, amorphous InGaZn₄O₇ over amorphous Al₂O₃; in charge −2, 1.9 Å into the amorphous Al₂O₃ from interface 2, amorphous InGaZn₄O₇ over amorphous Al₂O₃ (started beside O109)", "note": "In HSE06's charge −2 the added atom has displaced one of the stack's own, which leaves O109 as the interstitial. In HSE06's charge +1, 0 and −1 the added atom has pushed one of the stack's own over 2 Å away. The place given is the added atom's, and the trap may lie several Å from it.", "HSE06": 1.49, "HISS": 1.98, "TASK": 0.48, "r²SCAN": 0.55}, {"member": "in charge 0, 0.3 Å into the amorphous Al₂O₃ from interface 2, amorphous InGaZn₄O₇ over amorphous Al₂O₃; in charge −2, 0.6 Å into the amorphous Al₂O₃ from interface 2, amorphous InGaZn₄O₇ over amorphous Al₂O₃ (started beside O129)", "note": "In HSE06's charge 0, −1 and −2 the added atom has displaced one of the stack's own, which leaves O129 as the interstitial. In HSE06's charge −1 and −2 the atoms that have moved or rebonded reach nearly or right across the cell, so that form may need its own periodic images. ", "HSE06": 1.64, "HISS": 2.21, "TASK": 0.55, "r²SCAN": 0.68}, {"member": "in charge 0, 0.3 Å into the amorphous Al₂O₃ from interface 2, amorphous InGaZn₄O₇ over amorphous Al₂O₃; in charge −2, 0.6 Å into the amorphous Al₂O₃ from interface 2, amorphous InGaZn₄O₇ over amorphous Al₂O₃ (started beside O113)", "note": "In HSE06's charge −1 and −2 the atoms that have moved or rebonded reach nearly or right across the cell, so that form may need its own periodic images. ", "HSE06": 1.65, "HISS": 2.23, "TASK": 0.56, "r²SCAN": 0.68}, {"member": "in charge 0, 0.6 Å into the amorphous InGaZn₄O₇ from interface 2, amorphous InGaZn₄O₇ over amorphous Al₂O₃; in charge −2, 0.6 Å into the amorphous Al₂O₃ from interface 2, amorphous InGaZn₄O₇ over amorphous Al₂O₃ (started beside O135)", "note": "In HSE06's charge −2 the added atom has displaced one of the stack's own, which leaves O113 as the interstitial. In HSE06's charge −1 and −2 the atoms that have moved or rebonded reach nearly or right across the cell, so that form may need its own periodic images. ", "HSE06": 1.62, "HISS": 2.19, "TASK": 0.53, "r²SCAN": 0.66}, {"member": "in charge 0, 0.6 Å into the amorphous InGaZn₄O₇ from interface 2, amorphous InGaZn₄O₇ over amorphous Al₂O₃; in charge −2, 0.6 Å into the amorphous Al₂O₃ from interface 2, amorphous InGaZn₄O₇ over amorphous Al₂O₃ (started beside O226)", "note": "In HSE06's charge −2 the added atom has displaced one of the stack's own, which leaves O113 as the interstitial. In HSE06's charge −1 and −2 the atoms that have moved or rebonded reach nearly or right across the cell, so that form may need its own periodic images. ", "HSE06": 1.62, "HISS": 2.19, "TASK": 0.53, "r²SCAN": 0.66}, {"member": "in charge 0, 6.4 Å into the amorphous InGaZn₄O₇ from interface 2, amorphous InGaZn₄O₇ over amorphous Al₂O₃; in charge −2, 2.2 Å into the amorphous InGaZn₄O₇ from interface 2, amorphous InGaZn₄O₇ over amorphous Al₂O₃ (started beside O139)", "note": "In HSE06 these atoms have left their sites in the clean stack, by up to 1.8 Å: in charge −2, O120. The energies and levels of such a charge include that rearrangement. In HSE06's charge −2 the stack has rebonded well beyond the defect, and an atom over 5 Å away has moved by over 1 Å. Its energy and levels include that rearrangement. In HSE06's charge 0 the added atom has displaced one of the stack's own, which leaves O131 as the interstitial. A cell of twice the area moves HSE06's energy of charge −2 by +0.26 eV, so the values aren't converged to better than that. In a cell of twice the area, charge −2 relaxed to other bonds, which is part of its change there.", "HISS": 2.4, "TASK": 0.82, "r²SCAN": 0.9}, {"member": "in charge 0, 7.0 Å into the amorphous InGaZn₄O₇ from interface 2, amorphous InGaZn₄O₇ over amorphous Al₂O₃; in charge −2, 6.5 Å into the amorphous InGaZn₄O₇ from interface 2, amorphous InGaZn₄O₇ over amorphous Al₂O₃ (started beside O71)", "note": "In charge 0 the atoms ended in different forms in HSE06 and r²SCAN, so part of their difference is one of structure. In HSE06's charge +2, +1, 0, −1 and −2 the added atom has pushed one of the stack's own over 2 Å away. The place given is the added atom's, and the trap may lie several Å from it.", "HSE06": 1.57, "HISS": 2.07, "TASK": 0.57, "r²SCAN": 0.62}]}, {"quantity": "the level 0/−1, in eV over the valence edge of amorphous InGaZn₄O₇", "methods_and_checks": ["Plane-wave PAW DFT, with waves that fade out about a cutoff of 510 eV and end at 561, the one k-point (¼, ¼, ¼) and 0.01 eV of Gaussian smearing. The meta-GGA r²SCAN and the screened hybrid HSE06 each relaxed all the atoms, at a fixed lattice. Each cell is a periodic stack of 200 to 350 atoms or so, and a charge's images are corrected for in a model of layered dielectrics. Each charge has the lowest form that a search found near that site with the charge kept at the defect. Where a level lies outside the stack's gap, one of its charges is only metastable, and may lie several eV over a form that gives its carrier to the bands. A layer's band edges are calculated apart, in the same functional on a k-mesh, and lined up by the potential at its inner atoms. They are the bulk material's, and lack a thin layer's confinement, though a monolayer's are those of the lone sheet. A crystal's have r²SCAN's shift from spin–orbit coupling, which nothing else has, and a glass's lie in the tails of its bands. Against 10 measured levels of dangling bonds at Si and SiC under SiO₂, HSE06 was 0.58 eV off on average (28% of the gap). That failed our check, as it did no better between like cases than predicting no change. On Si its +1/0 levels were on average 0.31 eV too low (28%), and its 0/−1 levels 0.13 eV too high (12%). On SiC those of a C adatom over a second-layer C, which may not be the measured centre, were 2.01 eV too high (62%). Against 46 measured levels of main-group defects in bulk crystals, placed in the middle of such stacks' channels, HSE06 gave a value for 43, and was 0.13 eV off on average (7% of the gap). That missed our marks, but beat predicting no change between like cases. Against 24 measured levels of transition metals placed likewise, HSE06 was 0.18 eV off on average (13% of the gap). That passed our check. Against 9 measured levels in insulators, which are less surely assigned, HSE06 gave a value for 7, and was 0.54 eV off on average (8% of the insulator's calculated gap), mostly too low. That missed our marks, but beat predicting no change between like cases. Against 36 measured valence offsets at insulators, HSE06 was 0.73 eV off on average (36% of their size), mostly too low. That missed our marks, but beat predicting no change between like cases. HSE06's isotropic hyperfine couplings were a median of 22% from 9 measured ones. That missed our marks, but beat predicting no change between like cases."], "members": [{"member": "in charge 0, 5.4 Å into the amorphous Al₂O₃ from interface 2, amorphous InGaZn₄O₇ over amorphous Al₂O₃; in charge −1, 3.8 Å into the amorphous Al₂O₃ from interface 1, amorphous InGaZn₄O₇ under amorphous Al₂O₃ (started beside O210)", "note": "In HSE06 these two charges are never the lowest together. In HSE06's charge 0 the added atom has pushed one of the stack's own over 2 Å away. The place given is the added atom's, and the trap may lie several Å from it. A cell of twice the area moves HSE06's energy of charge −2 by +0.25 eV, so the values aren't converged to better than that.", "HSE06": 2.71, "HISS": 3.47, "TASK": 1.02}, {"member": "in charge 0, 1.4 Å into the amorphous Al₂O₃ from interface 2, amorphous InGaZn₄O₇ over amorphous Al₂O₃; in charge −1, 0.4 Å into the amorphous Al₂O₃ from interface 2, amorphous InGaZn₄O₇ over amorphous Al₂O₃ (started beside O109)", "note": "In HSE06 these two charges are never the lowest together. In HSE06's charge −2 the added atom has displaced one of the stack's own, which leaves O109 as the interstitial. In HSE06's charge +1, 0 and −1 the added atom has pushed one of the stack's own over 2 Å away. The place given is the added atom's, and the trap may lie several Å from it.", "TASK": 0.7}, {"member": "in charge 0, 0.3 Å into the amorphous Al₂O₃ from interface 2, amorphous InGaZn₄O₇ over amorphous Al₂O₃; in charge −1, 0.6 Å into the amorphous Al₂O₃ from interface 2, amorphous InGaZn₄O₇ over amorphous Al₂O₃ (started beside O129)", "note": "In HSE06 these two charges are never the lowest together. In HSE06's charge 0, −1 and −2 the added atom has displaced one of the stack's own, which leaves O129 as the interstitial. In HSE06's charge −1 and −2 the atoms that have moved or rebonded reach nearly or right across the cell, so that form may need its own periodic images. ", "HSE06": 1.86, "HISS": 2.51, "TASK": 0.68, "r²SCAN": 0.74}, {"member": "in charge 0, 0.3 Å into the amorphous Al₂O₃ from interface 2, amorphous InGaZn₄O₇ over amorphous Al₂O₃; in charge −1, 0.6 Å into the amorphous Al₂O₃ from interface 2, amorphous InGaZn₄O₇ over amorphous Al₂O₃ (started beside O113)", "note": "In HSE06 these two charges are never the lowest together. In HSE06's charge −1 and −2 the atoms that have moved or rebonded reach nearly or right across the cell, so that form may need its own periodic images. ", "HSE06": 1.86, "HISS": 2.51, "TASK": 0.67, "r²SCAN": 0.74}, {"member": "in charge 0, 0.6 Å into the amorphous InGaZn₄O₇ from interface 2, amorphous InGaZn₄O₇ over amorphous Al₂O₃; in charge −1, 0.4 Å into the amorphous InGaZn₄O₇ from interface 2, amorphous InGaZn₄O₇ over amorphous Al₂O₃ (started beside O135)", "note": "In HSE06 these two charges are never the lowest together. In HSE06's charge −2 the added atom has displaced one of the stack's own, which leaves O113 as the interstitial. In HSE06's charge −1 and −2 the atoms that have moved or rebonded reach nearly or right across the cell, so that form may need its own periodic images. ", "HISS": 2.48, "TASK": 0.64, "r²SCAN": 0.71}, {"member": "in charge 0, 0.6 Å into the amorphous InGaZn₄O₇ from interface 2, amorphous InGaZn₄O₇ over amorphous Al₂O₃; in charge −1, 0.4 Å into the amorphous InGaZn₄O₇ from interface 2, amorphous InGaZn₄O₇ over amorphous Al₂O₃ (started beside O226)", "note": "In HSE06 these two charges are never the lowest together. In HSE06's charge −2 the added atom has displaced one of the stack's own, which leaves O113 as the interstitial. In HSE06's charge −1 and −2 the atoms that have moved or rebonded reach nearly or right across the cell, so that form may need its own periodic images. ", "HISS": 2.48, "TASK": 0.65, "r²SCAN": 0.71}, {"member": "in charge 0, 6.4 Å into the amorphous InGaZn₄O₇ from interface 2, amorphous InGaZn₄O₇ over amorphous Al₂O₃; in charge −1, 2.2 Å into the amorphous InGaZn₄O₇ from interface 2, amorphous InGaZn₄O₇ over amorphous Al₂O₃ (started beside O139)", "note": "In HSE06 these two charges are never the lowest together. In HSE06 these atoms have left their sites in the clean stack, by up to 1.8 Å: in charge −2, O120. The energies and levels of such a charge include that rearrangement. In HSE06's charge −2 the stack has rebonded well beyond the defect, and an atom over 5 Å away has moved by over 1 Å. Its energy and levels include that rearrangement. In HSE06's charge 0 the added atom has displaced one of the stack's own, which leaves O131 as the interstitial. A cell of twice the area moves HSE06's energy of charge −2 by +0.26 eV, so the values aren't converged to better than that. In a cell of twice the area, charge −2 relaxed to other bonds, which is part of its change there.", "HSE06": 2.26, "r²SCAN": 1.03}, {"member": "in charge 0, 7.0 Å into the amorphous InGaZn₄O₇ from interface 2, amorphous InGaZn₄O₇ over amorphous Al₂O₃; in charge −1, 6.7 Å into the amorphous InGaZn₄O₇ from interface 2, amorphous InGaZn₄O₇ over amorphous Al₂O₃ (started beside O71)", "note": "In HSE06 these two charges are never the lowest together. In charge 0 the atoms ended in different forms in HSE06 and r²SCAN, so part of their difference is one of structure. In HSE06's charge +2, +1, 0, −1 and −2 the added atom has pushed one of the stack's own over 2 Å away. The place given is the added atom's, and the trap may lie several Å from it.", "HSE06": 1.96, "HISS": 2.41, "TASK": 0.57, "r²SCAN": 0.74}]}, {"quantity": "the formation energy of charge +1, in eV, with atoms exchanged with their elements and the Fermi level at the valence edge of amorphous InGaZn₄O₇", "methods_and_checks": ["Plane-wave PAW DFT, with waves that fade out about a cutoff of 510 eV and end at 561, the one k-point (¼, ¼, ¼) and 0.01 eV of Gaussian smearing. The meta-GGA r²SCAN and the screened hybrid HSE06 each relaxed all the atoms, at a fixed lattice. Each cell is a periodic stack of 200 to 350 atoms or so, and a charge's images are corrected for in a model of layered dielectrics. Each charge has the lowest form that a search found near that site with the charge kept at the defect. Where a level lies outside the stack's gap, one of its charges is only metastable, and may lie several eV over a form that gives its carrier to the bands. A layer's band edges are calculated apart, in the same functional on a k-mesh, and lined up by the potential at its inner atoms. They are the bulk material's, and lack a thin layer's confinement, though a monolayer's are those of the lone sheet. A crystal's have r²SCAN's shift from spin–orbit coupling, which nothing else has, and a glass's lie in the tails of its bands. Against 10 measured levels of dangling bonds at Si and SiC under SiO₂, HSE06 was 0.58 eV off on average (28% of the gap). That failed our check, as it did no better between like cases than predicting no change. On Si its +1/0 levels were on average 0.31 eV too low (28%), and its 0/−1 levels 0.13 eV too high (12%). On SiC those of a C adatom over a second-layer C, which may not be the measured centre, were 2.01 eV too high (62%). Against 46 measured levels of main-group defects in bulk crystals, placed in the middle of such stacks' channels, HSE06 gave a value for 43, and was 0.13 eV off on average (7% of the gap). That missed our marks, but beat predicting no change between like cases. Against 24 measured levels of transition metals placed likewise, HSE06 was 0.18 eV off on average (13% of the gap). That passed our check. Against 9 measured levels in insulators, which are less surely assigned, HSE06 gave a value for 7, and was 0.54 eV off on average (8% of the insulator's calculated gap), mostly too low. That missed our marks, but beat predicting no change between like cases. Against 36 measured valence offsets at insulators, HSE06 was 0.73 eV off on average (36% of their size), mostly too low. That missed our marks, but beat predicting no change between like cases. HSE06's isotropic hyperfine couplings were a median of 22% from 9 measured ones. That missed our marks, but beat predicting no change between like cases."], "members": [{"member": "5.0 Å into the amorphous Al₂O₃ from interface 1, amorphous InGaZn₄O₇ under amorphous Al₂O₃ (started beside O210)", "note": "In HSE06's charge 0 the added atom has pushed one of the stack's own over 2 Å away. The place given is the added atom's, and the trap may lie several Å from it. A cell of twice the area moves HSE06's energy of charge −2 by +0.25 eV, so the values aren't converged to better than that.", "HSE06": -0.01, "HISS": -0.45, "r²SCAN": 0.81}, {"member": "1.4 Å into the amorphous Al₂O₃ from interface 2, amorphous InGaZn₄O₇ over amorphous Al₂O₃ (started beside O109)", "note": "In HSE06's charge −2 the added atom has displaced one of the stack's own, which leaves O109 as the interstitial. In HSE06's charge +1, 0 and −1 the added atom has pushed one of the stack's own over 2 Å away. The place given is the added atom's, and the trap may lie several Å from it.", "HSE06": 0.39, "HISS": -0.15}, {"member": "7.0 Å into the amorphous InGaZn₄O₇ from interface 2, amorphous InGaZn₄O₇ over amorphous Al₂O₃ (started beside O71)", "note": "In charge 0 the atoms ended in different forms in HSE06 and r²SCAN, so part of their difference is one of structure. In HSE06's charge +2, +1, 0, −1 and −2 the added atom has pushed one of the stack's own over 2 Å away. The place given is the added atom's, and the trap may lie several Å from it.", "HSE06": -0.06, "HISS": -0.62, "r²SCAN": 0.55}], "agreement": {"margin": 0.05, "all methods": {"on_each_member's_sign": {"agree": 0, "disagree": 3}, "on_each_pair's_order": {"agree": 2, "disagree": 0, "too_close_to_tell": 1}}, "HISS against HSE06": {"on_each_member's_sign": {"agree": 1, "disagree": 1, "too_close_to_tell": 1}, "on_each_pair's_order": {"agree": 2, "disagree": 0, "too_close_to_tell": 1}, "mean_difference": -0.513, "mean_absolute_difference_as_percent_of_the_mean_size": 334.8, "mean_absolute_difference_in_changes_between_members_as_percent_of_their_mean_size": 26.7}, "r²SCAN against HSE06": {"on_each_member's_sign": {"agree": 0, "disagree": 1, "too_close_to_tell": 1}, "on_each_pair's_order": {"agree": 0, "disagree": 0, "too_close_to_tell": 1}, "mean_difference": 0.715, "mean_absolute_difference_as_percent_of_the_mean_size": null, "mean_absolute_difference_in_changes_between_members_as_percent_of_their_mean_size": null}}}, {"quantity": "the level +2/+1, in eV over the valence edge of amorphous InGaZn₄O₇", "methods_and_checks": ["Plane-wave PAW DFT, with waves that fade out about a cutoff of 510 eV and end at 561, the one k-point (¼, ¼, ¼) and 0.01 eV of Gaussian smearing. The meta-GGA r²SCAN and the screened hybrid HSE06 each relaxed all the atoms, at a fixed lattice. Each cell is a periodic stack of 200 to 350 atoms or so, and a charge's images are corrected for in a model of layered dielectrics. Each charge has the lowest form that a search found near that site with the charge kept at the defect. Where a level lies outside the stack's gap, one of its charges is only metastable, and may lie several eV over a form that gives its carrier to the bands. A layer's band edges are calculated apart, in the same functional on a k-mesh, and lined up by the potential at its inner atoms. They are the bulk material's, and lack a thin layer's confinement, though a monolayer's are those of the lone sheet. A crystal's have r²SCAN's shift from spin–orbit coupling, which nothing else has, and a glass's lie in the tails of its bands. Against 10 measured levels of dangling bonds at Si and SiC under SiO₂, HSE06 was 0.58 eV off on average (28% of the gap). That failed our check, as it did no better between like cases than predicting no change. On Si its +1/0 levels were on average 0.31 eV too low (28%), and its 0/−1 levels 0.13 eV too high (12%). On SiC those of a C adatom over a second-layer C, which may not be the measured centre, were 2.01 eV too high (62%). Against 46 measured levels of main-group defects in bulk crystals, placed in the middle of such stacks' channels, HSE06 gave a value for 43, and was 0.13 eV off on average (7% of the gap). That missed our marks, but beat predicting no change between like cases. Against 24 measured levels of transition metals placed likewise, HSE06 was 0.18 eV off on average (13% of the gap). That passed our check. Against 9 measured levels in insulators, which are less surely assigned, HSE06 gave a value for 7, and was 0.54 eV off on average (8% of the insulator's calculated gap), mostly too low. That missed our marks, but beat predicting no change between like cases. Against 36 measured valence offsets at insulators, HSE06 was 0.73 eV off on average (36% of their size), mostly too low. That missed our marks, but beat predicting no change between like cases. HSE06's isotropic hyperfine couplings were a median of 22% from 9 measured ones. That missed our marks, but beat predicting no change between like cases."], "members": [{"member": "in charge +2, 5.1 Å into the amorphous Al₂O₃ from interface 1, amorphous InGaZn₄O₇ under amorphous Al₂O₃; in charge +1, 5.0 Å into the amorphous Al₂O₃ from interface 1, amorphous InGaZn₄O₇ under amorphous Al₂O₃ (started beside O210)", "note": "In HSE06 these two charges are never the lowest together. In HSE06's charge 0 the added atom has pushed one of the stack's own over 2 Å away. The place given is the added atom's, and the trap may lie several Å from it. A cell of twice the area moves HSE06's energy of charge −2 by +0.25 eV, so the values aren't converged to better than that.", "HSE06": 0.92, "HISS": 1.37, "TASK": 0.08}, {"member": "in charge +2, 7.0 Å into the amorphous InGaZn₄O₇ from interface 2, amorphous InGaZn₄O₇ over amorphous Al₂O₃; in charge +1, 7.0 Å into the amorphous InGaZn₄O₇ from interface 2, amorphous InGaZn₄O₇ over amorphous Al₂O₃ (started beside O71)", "note": "In charge 0 the atoms ended in different forms in HSE06 and r²SCAN, so part of their difference is one of structure. In HSE06's charge +2, +1, 0, −1 and −2 the added atom has pushed one of the stack's own over 2 Å away. The place given is the added atom's, and the trap may lie several Å from it.", "HSE06": 0.72, "HISS": 1.24, "TASK": -0.59}], "agreement": {"margin": 0.05, "HISS against HSE06": {"on_each_member's_sign": {"agree": 2, "disagree": 0}, "on_each_pair's_order": {"agree": 1, "disagree": 0}, "mean_difference": 0.485, "mean_absolute_difference_as_percent_of_the_mean_size": 59.1, "mean_absolute_difference_in_changes_between_members_as_percent_of_their_mean_size": 35.0}, "TASK against HSE06": {"on_each_member's_sign": {"agree": 1, "disagree": 1}, "on_each_pair's_order": {"agree": 1, "disagree": 0}, "mean_difference": -1.08, "mean_absolute_difference_as_percent_of_the_mean_size": 131.1, "mean_absolute_difference_in_changes_between_members_as_percent_of_their_mean_size": 235.0}}}, {"quantity": "the formation energy of charge +2, in eV, with atoms exchanged with their elements and the Fermi level at the valence edge of amorphous InGaZn₄O₇", "methods_and_checks": ["Plane-wave PAW DFT, with waves that fade out about a cutoff of 510 eV and end at 561, the one k-point (¼, ¼, ¼) and 0.01 eV of Gaussian smearing. The meta-GGA r²SCAN and the screened hybrid HSE06 each relaxed all the atoms, at a fixed lattice. Each cell is a periodic stack of 200 to 350 atoms or so, and a charge's images are corrected for in a model of layered dielectrics. Each charge has the lowest form that a search found near that site with the charge kept at the defect. Where a level lies outside the stack's gap, one of its charges is only metastable, and may lie several eV over a form that gives its carrier to the bands. A layer's band edges are calculated apart, in the same functional on a k-mesh, and lined up by the potential at its inner atoms. They are the bulk material's, and lack a thin layer's confinement, though a monolayer's are those of the lone sheet. A crystal's have r²SCAN's shift from spin–orbit coupling, which nothing else has, and a glass's lie in the tails of its bands. Against 10 measured levels of dangling bonds at Si and SiC under SiO₂, HSE06 was 0.58 eV off on average (28% of the gap). That failed our check, as it did no better between like cases than predicting no change. On Si its +1/0 levels were on average 0.31 eV too low (28%), and its 0/−1 levels 0.13 eV too high (12%). On SiC those of a C adatom over a second-layer C, which may not be the measured centre, were 2.01 eV too high (62%). Against 46 measured levels of main-group defects in bulk crystals, placed in the middle of such stacks' channels, HSE06 gave a value for 43, and was 0.13 eV off on average (7% of the gap). That missed our marks, but beat predicting no change between like cases. Against 24 measured levels of transition metals placed likewise, HSE06 was 0.18 eV off on average (13% of the gap). That passed our check. Against 9 measured levels in insulators, which are less surely assigned, HSE06 gave a value for 7, and was 0.54 eV off on average (8% of the insulator's calculated gap), mostly too low. That missed our marks, but beat predicting no change between like cases. Against 36 measured valence offsets at insulators, HSE06 was 0.73 eV off on average (36% of their size), mostly too low. That missed our marks, but beat predicting no change between like cases. HSE06's isotropic hyperfine couplings were a median of 22% from 9 measured ones. That missed our marks, but beat predicting no change between like cases."], "members": [{"member": "5.1 Å into the amorphous Al₂O₃ from interface 1, amorphous InGaZn₄O₇ under amorphous Al₂O₃ (started beside O210)", "note": "In HSE06's charge 0 the added atom has pushed one of the stack's own over 2 Å away. The place given is the added atom's, and the trap may lie several Å from it. A cell of twice the area moves HSE06's energy of charge −2 by +0.25 eV, so the values aren't converged to better than that.", "HISS": -1.82}, {"member": "7.0 Å into the amorphous InGaZn₄O₇ from interface 2, amorphous InGaZn₄O₇ over amorphous Al₂O₃ (started beside O71)", "note": "In charge 0 the atoms ended in different forms in HSE06 and r²SCAN, so part of their difference is one of structure. In HSE06's charge +2, +1, 0, −1 and −2 the added atom has pushed one of the stack's own over 2 Å away. The place given is the added atom's, and the trap may lie several Å from it.", "HSE06": -0.78, "HISS": -1.86}]}, {"quantity": "the level +1/0, in eV over the valence edge of amorphous InGaZn₄O₇", "methods_and_checks": ["Plane-wave PAW DFT, with waves that fade out about a cutoff of 510 eV and end at 561, the one k-point (¼, ¼, ¼) and 0.01 eV of Gaussian smearing. The meta-GGA r²SCAN and the screened hybrid HSE06 each relaxed all the atoms, at a fixed lattice. Each cell is a periodic stack of 200 to 350 atoms or so, and a charge's images are corrected for in a model of layered dielectrics. Each charge has the lowest form that a search found near that site with the charge kept at the defect. Where a level lies outside the stack's gap, one of its charges is only metastable, and may lie several eV over a form that gives its carrier to the bands. A layer's band edges are calculated apart, in the same functional on a k-mesh, and lined up by the potential at its inner atoms. They are the bulk material's, and lack a thin layer's confinement, though a monolayer's are those of the lone sheet. A crystal's have r²SCAN's shift from spin–orbit coupling, which nothing else has, and a glass's lie in the tails of its bands. Against 10 measured levels of dangling bonds at Si and SiC under SiO₂, HSE06 was 0.58 eV off on average (28% of the gap). That failed our check, as it did no better between like cases than predicting no change. On Si its +1/0 levels were on average 0.31 eV too low (28%), and its 0/−1 levels 0.13 eV too high (12%). On SiC those of a C adatom over a second-layer C, which may not be the measured centre, were 2.01 eV too high (62%). Against 46 measured levels of main-group defects in bulk crystals, placed in the middle of such stacks' channels, HSE06 gave a value for 43, and was 0.13 eV off on average (7% of the gap). That missed our marks, but beat predicting no change between like cases. Against 24 measured levels of transition metals placed likewise, HSE06 was 0.18 eV off on average (13% of the gap). That passed our check. Against 9 measured levels in insulators, which are less surely assigned, HSE06 gave a value for 7, and was 0.54 eV off on average (8% of the insulator's calculated gap), mostly too low. That missed our marks, but beat predicting no change between like cases. Against 36 measured valence offsets at insulators, HSE06 was 0.73 eV off on average (36% of their size), mostly too low. That missed our marks, but beat predicting no change between like cases. HSE06's isotropic hyperfine couplings were a median of 22% from 9 measured ones. That missed our marks, but beat predicting no change between like cases."], "members": [{"member": "in charge +1, 5.0 Å into the amorphous Al₂O₃ from interface 1, amorphous InGaZn₄O₇ under amorphous Al₂O₃; in charge 0, 5.4 Å into the amorphous Al₂O₃ from interface 2, amorphous InGaZn₄O₇ over amorphous Al₂O₃ (started beside O210)", "note": "In HSE06 these two charges are never the lowest together. In HSE06's charge 0 the added atom has pushed one of the stack's own over 2 Å away. The place given is the added atom's, and the trap may lie several Å from it. A cell of twice the area moves HSE06's energy of charge −2 by +0.25 eV, so the values aren't converged to better than that.", "HSE06": 0.86, "HISS": 1.18, "TASK": 0.04, "r²SCAN": -0.05}, {"member": "in charge +1, 1.4 Å into the amorphous Al₂O₃ from interface 2, amorphous InGaZn₄O₇ over amorphous Al₂O₃; in charge 0, 1.4 Å into the amorphous Al₂O₃ from interface 2, amorphous InGaZn₄O₇ over amorphous Al₂O₃ (started beside O109)", "note": "In HSE06's charge −2 the added atom has displaced one of the stack's own, which leaves O109 as the interstitial. In HSE06's charge +1, 0 and −1 the added atom has pushed one of the stack's own over 2 Å away. The place given is the added atom's, and the trap may lie several Å from it.", "HSE06": 0.85, "HISS": 1.3, "TASK": -0.18}, {"member": "in charge +1, 7.0 Å into the amorphous InGaZn₄O₇ from interface 2, amorphous InGaZn₄O₇ over amorphous Al₂O₃; in charge 0, 7.0 Å into the amorphous InGaZn₄O₇ from interface 2, amorphous InGaZn₄O₇ over amorphous Al₂O₃ (started beside O71)", "note": "In charge 0 the atoms ended in different forms in HSE06 and r²SCAN, so part of their difference is one of structure. In HSE06's charge +2, +1, 0, −1 and −2 the added atom has pushed one of the stack's own over 2 Å away. The place given is the added atom's, and the trap may lie several Å from it.", "HSE06": 0.9, "HISS": 1.34, "TASK": -0.08, "r²SCAN": 0.12}], "agreement": {"margin": 0.05, "HISS against HSE06": {"on_each_member's_sign": {"agree": 3, "disagree": 0}, "on_each_pair's_order": {"agree": 0, "disagree": 0, "too_close_to_tell": 3}, "mean_difference": 0.403, "mean_absolute_difference_as_percent_of_the_mean_size": 46.4, "mean_absolute_difference_in_changes_between_members_as_percent_of_their_mean_size": null}, "TASK against HSE06": {"on_each_member's_sign": {"agree": 0, "disagree": 2, "too_close_to_tell": 1}, "on_each_pair's_order": {"agree": 0, "disagree": 0, "too_close_to_tell": 3}, "mean_difference": -0.943, "mean_absolute_difference_as_percent_of_the_mean_size": 108.4, "mean_absolute_difference_in_changes_between_members_as_percent_of_their_mean_size": null}, "r²SCAN against HSE06": {"on_each_member's_sign": {"agree": 1, "disagree": 0, "too_close_to_tell": 1}, "on_each_pair's_order": {"agree": 0, "disagree": 0, "too_close_to_tell": 1}, "mean_difference": -0.845, "mean_absolute_difference_as_percent_of_the_mean_size": 96.0, "mean_absolute_difference_in_changes_between_members_as_percent_of_their_mean_size": null}}}, {"quantity": "the formation energy of charge 0, in eV, with atoms exchanged with their elements", "methods_and_checks": ["Plane-wave PAW DFT, with waves that fade out about a cutoff of 510 eV and end at 561, the one k-point (¼, ¼, ¼) and 0.01 eV of Gaussian smearing. The meta-GGA r²SCAN and the screened hybrid HSE06 each relaxed all the atoms, at a fixed lattice. Each cell is a periodic stack of 200 to 350 atoms or so, and a charge's images are corrected for in a model of layered dielectrics. Each charge has the lowest form that a search found near that site with the charge kept at the defect. Where a level lies outside the stack's gap, one of its charges is only metastable, and may lie several eV over a form that gives its carrier to the bands. A layer's band edges are calculated apart, in the same functional on a k-mesh, and lined up by the potential at its inner atoms. They are the bulk material's, and lack a thin layer's confinement, though a monolayer's are those of the lone sheet. A crystal's have r²SCAN's shift from spin–orbit coupling, which nothing else has, and a glass's lie in the tails of its bands. Against 10 measured levels of dangling bonds at Si and SiC under SiO₂, HSE06 was 0.58 eV off on average (28% of the gap). That failed our check, as it did no better between like cases than predicting no change. On Si its +1/0 levels were on average 0.31 eV too low (28%), and its 0/−1 levels 0.13 eV too high (12%). On SiC those of a C adatom over a second-layer C, which may not be the measured centre, were 2.01 eV too high (62%). Against 46 measured levels of main-group defects in bulk crystals, placed in the middle of such stacks' channels, HSE06 gave a value for 43, and was 0.13 eV off on average (7% of the gap). That missed our marks, but beat predicting no change between like cases. Against 24 measured levels of transition metals placed likewise, HSE06 was 0.18 eV off on average (13% of the gap). That passed our check. Against 9 measured levels in insulators, which are less surely assigned, HSE06 gave a value for 7, and was 0.54 eV off on average (8% of the insulator's calculated gap), mostly too low. That missed our marks, but beat predicting no change between like cases. Against 36 measured valence offsets at insulators, HSE06 was 0.73 eV off on average (36% of their size), mostly too low. That missed our marks, but beat predicting no change between like cases. HSE06's isotropic hyperfine couplings were a median of 22% from 9 measured ones. That missed our marks, but beat predicting no change between like cases."], "members": [{"member": "5.4 Å into the amorphous Al₂O₃ from interface 2, amorphous InGaZn₄O₇ over amorphous Al₂O₃ (started beside O210)", "note": "In HSE06's charge 0 the added atom has pushed one of the stack's own over 2 Å away. The place given is the added atom's, and the trap may lie several Å from it. A cell of twice the area moves HSE06's energy of charge −2 by +0.25 eV, so the values aren't converged to better than that.", "HSE06": 0.86, "r²SCAN": 0.77}, {"member": "1.4 Å into the amorphous Al₂O₃ from interface 2, amorphous InGaZn₄O₇ over amorphous Al₂O₃ (started beside O109)", "note": "In HSE06's charge −2 the added atom has displaced one of the stack's own, which leaves O109 as the interstitial. In HSE06's charge +1, 0 and −1 the added atom has pushed one of the stack's own over 2 Å away. The place given is the added atom's, and the trap may lie several Å from it.", "HSE06": 1.24, "HISS": 1.15, "r²SCAN": 1.06}, {"member": "0.3 Å into the amorphous Al₂O₃ from interface 2, amorphous InGaZn₄O₇ over amorphous Al₂O₃ (started beside O129)", "note": "In HSE06's charge 0, −1 and −2 the added atom has displaced one of the stack's own, which leaves O129 as the interstitial. In HSE06's charge −1 and −2 the atoms that have moved or rebonded reach nearly or right across the cell, so that form may need its own periodic images. ", "HSE06": 0.67, "HISS": 0.59, "r²SCAN": 0.52}, {"member": "0.3 Å into the amorphous Al₂O₃ from interface 2, amorphous InGaZn₄O₇ over amorphous Al₂O₃ (started beside O113)", "note": "In HSE06's charge −1 and −2 the atoms that have moved or rebonded reach nearly or right across the cell, so that form may need its own periodic images. ", "HSE06": 0.67, "HISS": 0.59, "r²SCAN": 0.52}, {"member": "0.6 Å into the amorphous InGaZn₄O₇ from interface 2, amorphous InGaZn₄O₇ over amorphous Al₂O₃ (started beside O135)", "note": "In HSE06's charge −2 the added atom has displaced one of the stack's own, which leaves O113 as the interstitial. In HSE06's charge −1 and −2 the atoms that have moved or rebonded reach nearly or right across the cell, so that form may need its own periodic images. ", "HSE06": 0.67, "HISS": 0.59, "r²SCAN": 0.52}, {"member": "0.6 Å into the amorphous InGaZn₄O₇ from interface 2, amorphous InGaZn₄O₇ over amorphous Al₂O₃ (started beside O226)", "note": "In HSE06's charge −2 the added atom has displaced one of the stack's own, which leaves O113 as the interstitial. In HSE06's charge −1 and −2 the atoms that have moved or rebonded reach nearly or right across the cell, so that form may need its own periodic images. ", "HSE06": 0.67, "HISS": 0.59, "r²SCAN": 0.52}, {"member": "6.4 Å into the amorphous InGaZn₄O₇ from interface 2, amorphous InGaZn₄O₇ over amorphous Al₂O₃ (started beside O139)", "note": "In HSE06 these atoms have left their sites in the clean stack, by up to 1.8 Å: in charge −2, O120. The energies and levels of such a charge include that rearrangement. In HSE06's charge −2 the stack has rebonded well beyond the defect, and an atom over 5 Å away has moved by over 1 Å. Its energy and levels include that rearrangement. In HSE06's charge 0 the added atom has displaced one of the stack's own, which leaves O131 as the interstitial. A cell of twice the area moves HSE06's energy of charge −2 by +0.26 eV, so the values aren't converged to better than that. In a cell of twice the area, charge −2 relaxed to other bonds, which is part of its change there.", "HSE06": 0.83, "HISS": 0.63, "r²SCAN": 0.72}, {"member": "7.0 Å into the amorphous InGaZn₄O₇ from interface 2, amorphous InGaZn₄O₇ over amorphous Al₂O₃ (started beside O71)", "note": "In charge 0 the atoms ended in different forms in HSE06 and r²SCAN, so part of their difference is one of structure. In HSE06's charge +2, +1, 0, −1 and −2 the added atom has pushed one of the stack's own over 2 Å away. The place given is the added atom's, and the trap may lie several Å from it.", "HSE06": 0.84, "HISS": 0.72, "r²SCAN": 0.67}]}]}